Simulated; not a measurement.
{"formula": "TiPt2Zn2", "space_group": "Cmmm", "property": "Bader charges", "method": {"name": "r²SCAN, with Bader's analysis of the density", "program": "our DFT code", "known_error": "In our tests on over 100 crystals, our DFT code's and VASP's mean charges of an element differed by 0.01 e in the median, and by about 0.3 e at most, in perchlorates, where our DFT code's match a calculation with all the electrons."}, "notes": ["A Bader charge is not an oxidation state: in a salt it's usually smaller, and in an alloy it also counts how the atoms share the space.", "Our own script averages the atoms' charges, and gives any maximum of the density on a bond between two like atoms of a non-metal or metalloid to those atoms.", "Electrons between the atoms, as in an electride, count as an atom's unless the density has a maximum there.", "The values leave out spin–orbit coupling."], "structure": {"cell": {"a": 3.893, "b": 13.642, "c": 2.749}, "sites": [["Ti", "2a", 0, 0, 0], ["Pt", "4j", 0, 0.3928, 0.5], ["Zn", "4i", 0, 0.1965, 0]], "relaxed_in": "r²SCAN", "starting_structure": "a calculated one from the Alexandria database"}, "values": {"mean_charges_e": {"Ti": 1.44, "Pt": -1.07, "Zn": 0.35}, "mean_basin_volumes_Å3": {"Ti": 9.7, "Pt": 20.0, "Zn": 11.7}}, "ground_state": {"method": "r²SCAN", "program": "our DFT code", "energy_above_hull_meV_per_atom": 95, "magnetic_order": "none"}, "run_times": {"this_property": ["Our DFT code, r²SCAN single point with Bader charges (5 atoms, 1,152 k-points): 29 s on 4 vCPUs (Intel Xeon)."]}}